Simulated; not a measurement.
{"material": "amorphous Ge₂₂Sb₁₈Se₆₀", "nominal_atomic_percent": {"Ge": 22.0, "Sb": 18.0, "Se": 60.0}, "how_its_cells_were_made": "A learned potential (a NEP) cooled 6 melts of about 100 atoms (starting temperature 1200 K) at 0.7 K/ps, under 0.3 GPa, and another, PET-MAD, annealed them. VASP, in r²SCAN+rVV10 without spin, then relaxed each glass's atoms and volume at 0 K. The melts were cooled under a load, which was chosen to bring six trial glasses near their measured densities. So fast a quench leaves more disorder than a real glass has, and the composition may really crystallise or unmix.", "cell": "Number 6 of 6. One cell's values scatter about the glass's.", "atoms_in_the_cell": {"Ge": 22, "Sb": 18, "Se": 60}, "structure": {"method": "A learned potential's quench, last relaxed in r²SCAN+rVV10 by our DFT code.", "cubic_cell_side_angstrom": 14.439, "positions_angstrom": {"Ge": [[2.58, 12.29, 11.03], [8.98, 9.58, 4.81], [12.89, 5.92, 2.64], [10.9, 6.06, 14.03], [6.44, 0.35, 10.42], [3.46, 1.75, 11.04], [10.01, 0.38, 7.98], [8.9, 12.04, 2.61], [3.95, 11.52, 14.08], [5.13, 11.6, 9.83], [5.74, 4.28, 0.14], [10.52, 9.61, 13.77], [14.23, 0.1, 11.35], [2.52, 8.49, 11.7], [4.31, 7.67, 14.27], [10.02, 13.12, 4.57], [8.65, 3.19, 14.24], [14.28, 2.28, 2.77], [12.05, 0.09, 4.94], [6.14, 7.22, 5.95], [2.34, 3.48, 7.91], [13.6, 13.1, 2.07]], "Sb": [[13.66, 3.48, 9.34], [12.02, 11.01, 10.44], [2.42, 0.16, 3.92], [12.3, 8.63, 7.53], [0.08, 9.77, 3.97], [9.42, 2.75, 9.09], [2.51, 5.23, 1.69], [11.92, 1.1, 14.12], [10.4, 6.96, 10.53], [8.17, 11.73, 7.87], [4.95, 0.72, 6.75], [5.5, 13.19, 2.66], [9.48, 5.88, 6.8], [2.7, 6.53, 5.85], [7.13, 10.05, 12.47], [1.01, 4.8, 11.39], [3.66, 10.09, 5.73], [10.94, 10.21, 1.98]], "Se": [[12.69, 7.26, 0.57], [7.29, 5.26, 5.38], [9.37, 11.39, 12.68], [5.52, 6.3, 1.42], [4.85, 8.24, 4.22], [7.88, 8.69, 6.75], [4.57, 7.02, 7.71], [0.39, 12.82, 9.89], [6.89, 2.3, 8.87], [8.53, 14.19, 6.13], [0.44, 7.21, 3.46], [12.16, 6.32, 8.72], [5.69, 12.31, 7.41], [1.56, 2.59, 4.34], [12.52, 1.62, 10.78], [4.9, 9.74, 0.91], [3.28, 4.05, 10.18], [7.25, 10.94, 3.97], [9.33, 13.26, 9.66], [1.58, 1.25, 12.45], [12.11, 2.23, 3.78], [5.74, 12.23, 12.66], [11.34, 13.64, 1.49], [9.11, 7.64, 13.66], [1.97, 7.24, 0.07], [12.46, 9.26, 12.39], [10.78, 11.02, 5.55], [1.22, 7.01, 10.17], [0.88, 1.71, 8.35], [0.37, 0.55, 1.17], [9.46, 1.23, 13.15], [11.33, 4.91, 12.01], [12.89, 13.42, 12.97], [0.89, 5.18, 7.2], [14.3, 10.96, 1.43], [7.05, 9.93, 9.82], [4.91, 7.44, 12.03], [13.92, 9.99, 8.97], [13.97, 13.21, 4.44], [4.05, 0.21, 9.32], [3.49, 3.6, 14.28], [10.15, 3.38, 6.7], [4.93, 1.09, 3.68], [1.8, 11.3, 13.17], [2.41, 10.83, 3.57], [5.29, 1.48, 12.4], [12.29, 0.05, 7.29], [9.75, 8.14, 3.1], [3.03, 10.11, 9.73], [10.32, 9.56, 8.93], [3.73, 13.56, 0.83], [6.95, 2.67, 1.38], [10.24, 4.39, 1.15], [4.14, 3.29, 6.47], [14.38, 4.18, 1.27], [2.68, 13.88, 6.37], [7.33, 4.6, 12.81], [7.68, 13.65, 1.35], [1.5, 8.77, 6.5], [8.41, 5.78, 9.17]]}}, "density": {"method": "The volume that VASP's r²SCAN+rVV10 gave after the learned potential's quench.", "known_error": "It was about 4% under the measured density in 32 chalcogenide glasses and films.", "g_per_cm3": 4.7}, "thermal_conductivity": {"method": "Calculated by the harmonic theory of Allen and Feldman, in r²SCAN+rVV10 without spin, by our plane-wave PAW DFT code. That relaxed the cell's atoms again at its volume, to 0.003 eV/Å, and found its force constants by perturbation theory, at 300 eV and Γ. They were interpolated to 4×4×4 wavevectors, with the long-ranged forces of the Born charges. A mode's diffusivity sums its couplings to the others by the heat flux, and we gave that sum's delta function a Gaussian's standard deviation of 0.37 meV, which is four spacings of the lower half of the modes. The modes have Bose–Einstein statistics, and the structure is frozen at every temperature. Anharmonicity, the long free paths of sound waves, any electrons' heat and a film's interfaces are left out.", "known_error": "It usually reads low, and it failed its check on changes. For about 35 chalcogenide glasses and films at room temperature, it gave a median of about 0.75 of the measured value, and 0.6 to 1.15 for eight in ten. Most bulk selenides read about 0.7, as did Ge₂Sb₂Te₅, the best-measured film, while one laboratory's films and two Te-rich glasses mostly read high. It followed the changes among bulk Ge–Ga–Se glasses, but among like tellurides it did worse than assuming none. Other temperatures are unchecked, and many such glasses soften or crystallise below 600 K.", "at_300_k_w_per_m_k": 0.152, "along_x_y_and_z_at_300_k_w_per_m_k": [0.163, 0.165, 0.127], "by_temperature_w_per_m_k": {"100 K": 0.136, "150 K": 0.145, "200 K": 0.149, "250 K": 0.151, "300 K": 0.152, "400 K": 0.153, "500 K": 0.153, "600 K": 0.154}}, "dielectric_response": {"method": "Perturbation theory in r²SCAN+rVV10 by our DFT code, on one shifted k-point, with the ions' part from the harmonic modes at Γ. One soft mode can dominate that part in a cell.", "known_error": "These weren't checked against measurements, and defect levels in a quenched cell's gap can inflate them. In 99 chalcogenide cells the electronic constant was a median 6% above that of a method in VASP, and the static one 9%.", "electronic_dielectric_constant": 8.65, "static_dielectric_constant": 15.1, "mean_born_charges_e": {"Ge": 2.32, "Sb": 2.84, "Se": -1.7}}, "run_times": ["r²SCAN+rVV10 relaxation, perturbation theory with a field and Allen–Feldman sums in our DFT code (100 atoms): 1,124 s on 16 vCPUs (AMD EPYC)."]}